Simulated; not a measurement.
{"formula": "La3YbO4Se3", "space_group": "Amm2", "property": "orbital make-up of the electronic states", "method": {"name": "r²SCAN, with Löwdin's projections of the states", "program": "our DFT code", "known_error": "In our tests on 61 crystals, our DFT code and VASP agreed within 0.05 eV on a centre and 1 point on a share nine times in ten, but another choice of orbitals often changes a share by 10 to 60% of itself, and typically moves a centre by 0.1 eV, or by 0.3 for an early metal's d and 0.7 for a metal's p."}, "notes": ["Our DFT code projects the states on free atoms' orbitals, made orthogonal by Löwdin's method, and our own script averages over energy, so counts and shares are approximate.", "A shell's centre is the mean energy of the middle 80% of its filled states, over all its element's atoms, and its marks are the means around their 10% and 90% points. Its count includes its share of the bonds, so a formally empty shell has one too.", "What a shell has below the lowest energy that is counted, as in the 2s bands of N, O and F, is left out, so its count can be short.", "Energies are from the valence-band top, and states are counted down to −12 eV. A shell may have gaps between its marks, so its centre is a mean and needn't be a level. Weight in a distant band can pull a mark far out, and the centre too.", "The shares of the highest filled and the lowest empty state are means over any states that are degenerate with them. Those within 0.3 eV can differ, since a flatter band nearby can outweigh that state.", "The rest of the states lies in shells that aren't named, such as most elements' outer s, or in no orbital, as between the atoms. Most metals' empty p shells aren't projected on, so their neighbours' counts and shares take in part of that weight.", "The d shells of La and Yb are wide enough to take in part of the neighbours' states, so their weight in the filled states can be too high.", "The f shell of La is empty in the free atom, so its count is mixed in from other states, and its weight in the filled states depends much on the projection.", "These states are calculated without spin–orbit coupling, which would split Se 4p and Yb 4f.", "The remaining notes are on the crystal's structure and ground state.", "r²SCAN binds trivalent Yb too weakly, by about 0.6 eV for each Yb atom beyond its usual error, and divalent YbCl₂ by 0.4, in our tests against measurement. It also puts Yb's filled 4f levels too high, which narrows the gap of a compound of divalent Yb or closes it.", "Beside the open 4f shell of trivalent Ce, Eu or Yb, the gap in r²SCAN usually opens at the 4f levels, and was 4 to 8 times too narrow in our tests on five oxides.", "r²SCAN can choose the wrong magnetic order, or give one to a crystal that really has none."], "structure": {"cell": {"a": 8.438, "b": 4.022, "c": 13.146}, "sites": [["La", "2a", 0, 0, 0], ["La", "4c", 0.242, 0, 0.3143], ["Yb", "2b", 0.5, 0, 0.9744], ["O", "2a", 0, 0, 0.4116], ["O", "2b", 0.5, 0, 0.3877], ["O", "4c", 0.2527, 0, 0.9101], ["Se", "2a", 0, 0, 0.6888], ["Se", "4c", 0.355, 0, 0.6306]], "relaxed_in": "r²SCAN", "starting_structure": "a calculated one from the Open Quantum Materials Database"}, "values": {"filled_shells": {"La 5d": {"electrons_per_atom": 1.3, "centre_eV": -3.03, "lower_mark_eV": -5.1, "upper_mark_eV": -1.3}, "La 4f": {"electrons_per_atom": 0.2, "centre_eV": -2.19, "lower_mark_eV": -3.5, "upper_mark_eV": -0.7}, "Yb 5d": {"electrons_per_atom": 1.3, "centre_eV": -3.0, "lower_mark_eV": -6.8, "upper_mark_eV": -1.3}, "Yb 4f": {"electrons_per_atom": 13.2, "centre_eV": -1.59, "lower_mark_eV": -2.6, "upper_mark_eV": -0.7}, "O 2p": {"electrons_per_atom": 4.7, "centre_eV": -2.82, "lower_mark_eV": -3.7, "upper_mark_eV": -1.6}, "Se 4p": {"electrons_per_atom": 4.4, "centre_eV": -1.99, "lower_mark_eV": -4.2, "upper_mark_eV": -0.4}}, "shares_within_0.3_eV_of_the_valence_band_top_percent": {"Se 4p": 73, "Yb 4f": 11, "La 5d": 5, "O 2p": 5, "La 4f": 2, "Yb 5d": 1, "the rest": 4}, "shares_within_0.3_eV_of_the_conduction_band_bottom_percent": {"Yb 4f": 75, "Se 4p": 20, "O 2p": 2, "La 5d": 1, "La 4f": 1, "the rest": 1}, "shares_of_the_highest_filled_state_percent": {"Yb 4f": 56, "Se 4p": 38, "La 5d": 2, "O 2p": 2, "La 4f": 1, "Yb 5d": 1}, "shares_of_the_lowest_empty_state_percent": {"Yb 4f": 88, "Se 4p": 8, "O 2p": 2, "La 5d": 1, "the rest": 1}}, "ground_state": {"method": "r²SCAN", "program": "our DFT code", "energy_above_hull_meV_per_atom": 17, "magnetic_order": "antiferromagnetic"}, "run_times": {"this_property": ["Our DFT code, r²SCAN single point with density of states, with its SCF unconverged (22 atoms, 5×5×5 k-mesh, 576-point k-mesh for the density of states, spin-polarised): 12 min on 16 vCPUs (Intel Xeon).", "Our DFT code, r²SCAN single point with density of states (22 atoms, 5×5×5 k-mesh, 576-point k-mesh for the density of states, spin-polarised): 14 min on 32 vCPUs (Intel Xeon).", "Together these used 10 vCPU-hours."]}}